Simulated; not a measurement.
{"formula": "YNi2Al3", "space_group": "P6/mmm", "property": "electron–phonon coupling and superconductivity", "method": {"name": "Harmonic phonons and their coupling to the electrons by linear response in r²SCAN, without spin–orbit coupling, and then the isotropic Eliashberg equations, with an assumed μ* of 0.13, the conventional value (arXiv:cond-mat/9604124), which we take at the phonons' root mean square energy", "program": "dft", "known_error": "In our tests on 39 superconductors it gave 0.3 to 5.5 times the measured transition temperature, and typically 1.3 times, on 20 its λ was typically 1.5 times the value inferred from experiment, and a few metals that hardly superconduct, or don't, got transitions of up to 12 K."}, "notes": ["The mesh of phonons stands for a supercell 12 Å wide. The electrons' smearing of 0.4 eV, with which the phonons were calculated, can hide a weak charge-density wave. For the sums over the Fermi surface, the phonons and their coupling were interpolated onto a much denser mesh.", "With an eighth of the points on the mesh for the Fermi surface, λ comes out within 1%. The full mesh's density of states is within 3% of the converged one. The phonons' own mesh wasn't refined. At q = (0, 0, 0.5) and q = (0.5, 0, 0.5) in the reciprocal axes of the cell that is given, where a distortion would double the primitive cell, the phonons are merely interpolated, so an instability there could be missed.", "A transition temperature of zero means that none was found down to 0.1 K."], "values": {"electron_phonon_coupling_lambda": 0.23, "lambda_by_the_element_that_moves": {"Y": 0.06, "Ni": 0.08, "Al": 0.09}, "three_lowest_branches_share_of_lambda_percent": 13, "most_strongly_coupled_share_of_the_zone_that_gives_half_of_lambda_percent": 46, "superconducting_temperature_K": 0.0, "superconducting_temperature_at_other_mu_star_K": {"0.10": 0, "0.16": 0}, "superconducting_temperature_anisotropic_K": 0.0, "sommerfeld_coefficient_with_phonon_enhancement_mJ_per_K2_per_mol_of_formula_units": 6.8, "states_of_both_spins_at_fermi_level_per_eV_per_atom": 0.39, "plasma_energy_eV": 4.0, "root_mean_square_fermi_speed_1e6_m_per_s": 0.5, "coupling_weighted_logarithmic_mean_phonon_energy_meV": 22, "coupling_weighted_root_mean_square_phonon_energy_meV": 26, "lambda_times_mean_square_phonon_energy_meV2": 160, "phonon_energy_below_which_half_of_lambda_lies_meV": 21, "highest_phonon_energy_meV": 49}, "structure": {"cell": {"a": 8.975, "c": 4.047}, "sites": [["Y", "1a", 0, 0, 0], ["Y", "2d", "1/3", "2/3", 0.5], ["Ni", "6l", 0.1809, 0.3618, 0], ["Al", "3f", 0.5, 0, 0], ["Al", "6k", 0.2971, 0, 0.5]], "relaxed_in": "r²SCAN", "starting_structure": "a calculated one from the Materials Project"}, "ground_state": {"method": "r²SCAN", "program": "dft", "energy_above_hull_meV_per_atom": 0, "magnetic_order": "none"}, "run_times": {"this_property": ["r²SCAN single point (18 atoms, 54 k-points): 9 s on 4 vCPUs (AMD EPYC).", "r²SCAN single point (18 atoms, 432 k-points): 12 s on 16 vCPUs (AMD EPYC).", "r²SCAN relaxation (18 atoms, 225 k-points, 4 steps): 12 s on 16 vCPUs (AMD EPYC).", "r²SCAN DFPT electron–phonon coupling with its ground state, Boltzmann resistivity and Eliashberg equations (18 atoms, 324 k-points, 12-point q-mesh, 6,144-point fine k- and q-mesh): 23 min on 60 vCPUs (Intel Xeon).", "Together these used 23 vCPU-hours."]}}